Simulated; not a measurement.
{"formula": "La4SnP2", "space_group": "Cmcm", "property": "magnetic ground state among collinear orders", "method": {"name": "r²SCAN+rVV10", "program": "dft", "known_error": "On metals with no moment on V to Ni or in an f shell in our tests, it told rightly whether a magnet has a net moment or is an antiferromagnet in 4 of 7, gave moments to 7 of 18 that have no magnetic order, and made weak magnets' moments several times too large. Its competing phases and elements may have used any of our builds. Put on one zero, their energies agreed within 0.13 meV per atom in nine of ten, but about one magnetic run in fifty ended in another state."}, "notes": ["The moments are spins alone, and a site's is that within a sphere whose radius is about 0.4 of its atom's shortest bond.", "A label such as La2 counts that element's sites, in the structure's order.", "The values leave out spin–orbit coupling."], "caution": "Some of these results are doubtful; see the notes after them.", "structure": {"cell": {"a": 4.374, "b": 13.873, "c": 14.489}, "sites": [["La", "4a", 0, 0, 0], ["La", "4c", 0, 0.4386, 0.25], ["La", "8f", 0, 0.2689, 0.618], ["Sn", "4c", 0, 0.1082, 0.25], ["P", "8f", 0, 0.3642, 0.0594]], "relaxed_in": "r²SCAN+rVV10", "starting_structure": "a calculated one from the Alexandria database"}, "values": {"magnetic_order": "antiferromagnetic", "kind_of_order_is_decided_in_this_method": true, "net_moment_μB_per_formula_unit": 0.0, "site_moments_μB": {"La2": [0.11, -0.11], "La3": [0.04, -0.04], "Sn": [0.02, -0.02]}, "list_of_orders": [{"order": "parallel spins", "energy_meV_per_magnetic_atom": 0}, {"order": "the ground state's order (spins opposed in none of the La2–La2 pairs at 7.27 Å and all at 7.44 Å)", "energy_meV_per_magnetic_atom": 0.5}, {"order": "spins opposed in none of the La2–La2 pairs at 7.27 Å and half at 7.44 Å", "energy_meV_per_magnetic_atom": 1.2}]}, "ground_state": {"method": "r²SCAN+rVV10", "program": "dft", "energy_above_hull_meV_per_atom": 30}, "notes_on_the_results": {"notes": ["By their coarse meshes of k-points, the list's energies can be several meV off.", "Spins are parallel out to 7.27 Å, and opposed in all of the La2–La2 pairs at 7.44 Å and in all at 8.63 Å. Each spin is spread over several atoms or lies between them. The spin density's absolute value adds up to 0.94 μB per formula unit, and the moments within atomic spheres, without their signs, to 0.22. The state that counts as parallel spins has a net moment of 0.87 μB per formula unit. DFT often gives a metal weak moments that the real one lacks, so this one's may not be real.", "This is the lowest state found from 19 collinear starts. The list's distances and energies, per magnetic atom, are from rougher runs with fewer k-points, on the structure relaxed from parallel spins. With the full k-points, and relaxed only where that promised a gain, this state lies 4.0 meV per magnetic atom below parallel spins. Relaxing this order promised next to no gain, so its structure is the one to which the parallel start relaxed. Most of the moment lies outside the spheres of the atoms that count as magnetic, so these energies aren't couplings between those atoms' spins. The list leaves out the starts that lost their opposed spins, or that were compared only on other k-points, and some higher states. The atoms that count as magnetic here are 1/4 of the La."]}}